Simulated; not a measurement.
{"formula": "CoPt9Zn2", "space_group": "P4/mmm", "property": "magnetic moments under pressure", "method": {"name": "r²SCAN, from cells of slightly less and more volume with the shape and atoms relaxed, at 0 K", "program": "dft", "known_error": "In our tests of r²SCAN on three strongly magnetic metals, the net moment's fall with pressure was within 12% of the measured one in two of them, but three times too small in YFe₂, and in 29 crystals whose d ln m/d ln V was 1 or more, another meta-GGA found no magnetic order in half, and typically differed by a factor of two in the rest."}, "notes": ["The values leave out spin–orbit coupling.", "The remaining notes are on the crystal's structure and ground state.", "r²SCAN can give a metal moments that are too large, or that the real one lacks, and can choose the wrong order."], "structure": {"cell": {"a": 3.883, "c": 11.658}, "sites": [["Co", "1a", 0, 0, 0], ["Pt", "1c", 0.5, 0.5, 0], ["Pt", "2e", 0, 0.5, 0.5], ["Pt", "2h", 0.5, 0.5, 0.332], ["Pt", "4i", 0, 0.5, 0.1643], ["Zn", "2g", 0, 0, 0.3339]], "relaxed_in": "r²SCAN", "starting_structure": "a calculated one from the Alexandria database"}, "values": {"log_moment_slope_with_log_volume": 0.33, "hydrostatic_bulk_modulus_GPa": 240}, "ground_state": {"method": "r²SCAN", "program": "dft", "energy_above_hull_meV_per_atom": 0, "magnetic_order": "antiferromagnetic"}, "notes_on_the_results": {"notes": ["With 2% less and more volume (steps of 0.02 in ln V), and the shape and atoms relaxed, in the same magnetic order, the pressure changes by +5.06 and −4.55 GPa, which is a bulk modulus of 240 GPa. Each 1% of volume changes a by 0.33% and c by 0.34%.", "The integral of the spin density's size, which is 0.24 μB per atom, changes by −0.69% when squeezed and by +0.64% when stretched, so d ln m/d ln V is 0.33."]}, "run_times": {"this_property": ["r²SCAN relaxation in a fixed cell, 7 runs (24 atoms, 243 k-points, spin-polarised): from 29 s (1 step) to 2.1 min (3 steps) on 16 vCPUs, summing to 8.5 min."]}}